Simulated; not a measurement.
{"formula": "Rb2BaH4", "space_group": "I-42d", "property": "refractive index and optical absorption", "method": {"name": "r²SCAN by independent particles, moved to HSE06's gap, without excitons, local fields, phonons or spin–orbit coupling", "program": "dft", "known_error": "In our tests on 54 crystals with direct gaps over 1.2 eV, it missed the refractive index measured below the gap by 3% on average, while Abbe numbers were about a quarter too high, and absorption near the edge was often only half the measured."}, "notes": ["The onsets share the error of HSE06's gap. In our tests on 150 semiconductors to which it gave 1 to 4 eV, HSE06 missed the measured gap by 0.3 eV on average, and was up to about 1 eV too narrow in ionic ones.", "Coordinates of k are in the reciprocal axes of the conventional cell.", "The remaining notes are on the crystal's structure and ground state.", "The gap in r²SCAN is typically 20 to 30% too narrow, by our tests."], "structure": {"cell": {"a": 8.425, "c": 8.461}, "sites": [["Rb", "8d", 0.3886, 0.25, 0.125], ["Ba", "4a", 0, 0, 0], ["H", "16e", 0.067, 0.1782, 0.2771]], "relaxed_in": "r²SCAN", "starting_structure": "a calculated one, made by putting other elements into a structure from the Materials Project or the Crystallography Open Database and relaxing it with the learned potential PET-OMat"}, "values": {"refractive_index_at_long_wavelengths": 1.77, "electronic_permittivity": 3.15, "refractive_index_at_589_nm": 1.83, "refractive_index_at_589_nm_by_polarisation": {"across c": 1.83, "along c": 1.85}, "birefringence_at_long_wavelengths": 0.019, "birefringence_at_589_nm": 0.026, "abbe_number": 18, "onset_of_direct_absorption_at_1_per_μm_eV": 3.95, "onset_above_band_gap_eV": 0.14, "onset_of_direct_absorption_at_10_per_μm_eV": 4.16, "direct_absorption_at_589_nm_per_μm": 0, "efficiency_of_an_ideal_solar_cell_0.5_μm_thick_by_direct_absorption_percent": 0.0}, "ground_state": {"method": "r²SCAN", "program": "dft", "energy_above_hull_meV_per_atom": 29, "magnetic_order": "none"}, "notes_on_the_results": {"notes": ["Every transition is moved up by 0.60 eV, which makes the least direct gap 3.93 eV, as in HSE06. The band gap in HSE06 is 3.81 eV, and without phonons nothing is absorbed between the two.", "The transition across r²SCAN's least direct gap, at a point near k = (0.42, 0, 0), is weak: its Kane energy 2|p|²/m is 0.33 eV, as a mean over polarisations (0.35 across c and 0.30 along c). The first transition at that point whose mean Kane energy is 1 eV or more lies 1.40 eV higher.", "The polarisations' onsets lie close together: their spread, from where one reaches 1 per μm to where all do, is 0.01 eV.", "Up to 11 eV, the mean ε₂, smoothed by 0.1 eV, has peaks of 4.1 at 6.0 eV and 3.5 at 7.4 eV."]}, "run_times": {"this_property": ["HSE06 single point with band energies (14 atoms, 3×3×3 k-mesh, bands at 5 k-points): 19 s on 16 vCPUs (Intel Xeon).", "r²SCAN single point with independent-particle optics (14 atoms, 4×4×4 k-mesh, 99 bands, k·p interpolation between the k-points): 36 s on 4 vCPUs (Intel Xeon).", "r²SCAN single point with independent-particle optics (14 atoms, 4×4×4 k-mesh, 1 k-point for the optics, 37 empty bands): 16 s on 4 vCPUs (Intel Xeon).", "Together these used 8.5 vCPU-minutes."]}}